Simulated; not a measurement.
{"material": "amorphous As₂₃Te₆₈S₉", "family": "selector and phase-change alloys", "design": {"base": "Te", "second": "S", "second_percent": 9, "third": "As", "third_percent": 23, "fourth": null, "fourth_percent": 0}, "nominal_atomic_percent": {"As": 23.0, "S": 9.0, "Te": 68.0}, "method": "One cell of this glass, which learned potentials quenched from the melt and DFT then relaxed. One cell's values scatter about the glass's. The melts were cooled under a load, which was chosen to bring six trial glasses near their measured densities. So fast a quench leaves more disorder than a real glass has, and the composition may really crystallise or unmix. VASP then calculated the cells in r²SCAN+rVV10 at one k-point, without spin. A cell counts as relaxed if no force is over 0.15 eV/Å. A learned potential proposes how the ions follow a strain or a field, and directions in which it slides are pinned. That can leave one cell's modulus a fifth too high. The moduli are Voigt's averages, an upper bound. Neighbours are counted within 0.4 Å of the sum of their covalent radii but not across four-membered rings, and their means are over the atoms. The mean bond length averages each kind of bond's median. The formation energy is from the elements' crystals and molecules, whose runs had their own cutoff and k-meshes, with no correction. The electrons' responses are plain r²SCAN's. The spectrum is of independent electrons on a finer mesh, with the empty bands raised by HSE06's shift. Tauc's line is fitted where α is 100,000 to 400,000 per cm. The index is at 1550 nm, from that spectrum alone. The index leaves out the defects' absorption, below the Tauc gap or under 0.25 eV in r²SCAN. A nearly gapless cell's index can be a fifth from the others'.", "check_against_measurements": {"summary": "Against measurements on chalcogenide films and glasses, this method's mean error, and its root-mean-square error in a change, were: density 3% low and 4% (32 cases, and 1 with no value); Young's modulus 14% low and 20% (32 cases); index 7% high and 11% (18 cases); dielectric constant κ 4% high and 24% (8 cases, and 2 with no value); Tauc gap 22% low and 29% (27 cases). Over amorphous materials of all sorts, they were 1% high and 2% for 50 bond lengths, and 1% high and 13% for 53 coordination numbers. Between like materials the Tauc gap did no better than predicting no change. There were too few cases to judge dielectric constant κ. No formation energy or thermal conductivity was compared.", "properties": {"density": {"bar": "met", "least_change_taken_as_resolved": "10%"}, "Young's modulus": {"bar": "missed, with an error in a change of 20%, against a bar of 13% and 44% for predicting no change", "least_change_taken_as_resolved": "22%"}, "refractive index": {"bar": "missed, with an error in a change of 11%, against a bar of 3.5% and 22% for predicting no change", "least_change_taken_as_resolved": "13%"}, "mean bond length": {"bar": "missed, with an error in a change of 2.7% among films, against a bar of 2% and 22% for predicting no change", "least_change_taken_as_resolved": "4%"}, "mean coordination number": {"bar": "missed, with an error in a change of 13% (15% among films), against a bar of 10% and 69% for predicting no change", "least_change_taken_as_resolved": "17%"}}, "failed": {"Tauc gap, between like materials": "an error in a change of 29%, against a bar of 9% and 24% for predicting no change"}}, "doubts": ["Its gap in r²SCAN is under 0.25 eV on the spectrum's finer mesh, and defect levels often inflate such a cell's ε∞, which here is 19.6."], "atoms_in_the_cell": {"As": 24, "S": 9, "Te": 70}, "density_g_per_cm3": 5.185, "mean_coordination": 2.35, "mean_bond_length_angstrom": 2.666, "formation_energy_ev_per_atom": 0.098, "refractive_index": 4.401, "tauc_gap_ev": 0.738, "electronic_dielectric_constant": 19.557, "hse06_gap_between_levels_at_gamma_ev": 0.576, "failures": ["It gave no elastic constants. They came out unstable, which this method's noise can cause."], "structure_from_the_learned_potential": {"cubic_cell_side_angstrom": 14.942, "positions_angstrom": {"As": [[10.657, 3.071, 10.796], [6.916, 10.5, 6.002], [13.391, 12.75, 8.861], [11.209, 0.349, 4.976], [10.099, 10.85, 8.983], [4.075, 12.734, 13.694], [14.071, 9.016, 2.093], [13.695, 6.66, 13.727], [9.651, 13.145, 8.142], [4.55, 9.81, 12.357], [1.925, 13.601, 1.659], [3.571, 7.567, 12.634], [6.677, 8.1, 5.495], [14.695, 1.991, 3.237], [4.259, 4.464, 0.048], [10.874, 11.273, 0.949], [2.969, 10.719, 3.059], [6.707, 4.022, 0.259], [9.499, 11.67, 4.11], [11.464, 5.896, 12.873], [11.226, 3.401, 8.359], [4.476, 8.037, 4.367], [2.85, 0.733, 2.65], [8.324, 1.506, 3.198]], "S": [[4.728, 9.4, 2.569], [3.861, 12.458, 1.918], [2.991, 10.763, 13.674], [12.376, 10.72, 8.937], [12.324, 4.495, 11.365], [1.261, 1.854, 1.517], [9.049, 14.769, 4.526], [9.56, 12.724, 2.045], [7.293, 11.135, 3.85]], "Te": [[1.133, 3.576, 4.789], [8.515, 7.256, 1.759], [14.231, 11.019, 0.396], [11.792, 7.347, 8.61], [7.821, 6.176, 14.172], [12.707, 9.635, 13.19], [11.568, 13.043, 6.332], [5.571, 2.016, 9.529], [10.747, 14.17, 14.104], [10.884, 14.254, 10.191], [2.002, 14.293, 14.022], [12.967, 1.297, 8.078], [0.488, 11.856, 7.32], [3.638, 11.262, 5.687], [14.487, 5.335, 3.16], [12.318, 4.434, 5.488], [2.902, 0.463, 6.349], [6.852, 11.123, 0.092], [7.417, 8.414, 11.079], [6.125, 2.002, 4.748], [10.843, 9.642, 3.067], [7.376, 12.789, 11.335], [5.389, 7.521, 7.71], [4.494, 7.106, 0.122], [1.92, 6.062, 1.853], [0.794, 2.1, 8.673], [9.415, 1.736, 7.534], [3.586, 4.139, 12.518], [10.871, 1.218, 1.216], [10.235, 12.046, 11.833], [7.35, 13.691, 13.994], [0.616, 9.922, 11.371], [4.953, 13.704, 5.55], [0.563, 6.454, 6.598], [9.184, 9.917, 14.229], [11.047, 8.031, 11.372], [9.455, 9.721, 6.551], [7.092, 3.492, 6.885], [8.659, 4.76, 10.597], [0.654, 6.247, 10.592], [5.036, 5.61, 3.437], [4.81, 1.192, 0.922], [3.167, 9.903, 10.072], [6.719, 14.555, 2.092], [9.354, 5.979, 8.18], [12.532, 7.061, 1.113], [7.578, 2.335, 13.361], [1.241, 8.747, 5.014], [4.276, 1.168, 11.885], [5.467, 6.338, 11.297], [12.628, 13.855, 3.103], [13.523, 14.408, 14.104], [7.937, 5.248, 3.529], [11.275, 6.972, 5.653], [0.001, 14.614, 4.529], [6.328, 9.978, 9.104], [3.515, 3.807, 9.025], [0.003, 12.647, 11.107], [4.337, 4.842, 6.429], [2.023, 14.168, 8.677], [14.383, 4.608, 8.702], [14.227, 4.058, 14.566], [10.623, 3.611, 3.494], [10.019, 3.23, 14.468], [13.971, 10.288, 5.426], [0.253, 8.33, 8.735], [1.266, 8.532, 0.71], [13.692, 0.779, 11.674], [0.585, 2.897, 12.471], [4.379, 13.288, 11.094]]}}, "structure_relaxed_by_dft": {"cubic_cell_side_angstrom": 15.224, "positions_angstrom": {"As": [[10.871, 3.24, 10.757], [6.953, 10.701, 6.11], [13.585, 13.145, 8.906], [11.316, 0.294, 5.223], [10.407, 11.152, 9.355], [4.081, 12.82, 13.87], [14.29, 9.163, 1.964], [13.922, 6.49, 13.948], [9.875, 13.387, 8.394], [4.81, 9.725, 12.893], [2.072, 13.787, 1.732], [3.719, 7.454, 13.125], [6.766, 8.275, 5.6], [15.025, 2.016, 3.109], [4.398, 4.264, 0.341], [10.962, 11.35, 0.931], [3.003, 10.908, 3.066], [6.887, 3.9, 0.553], [9.628, 11.783, 4.155], [11.684, 6.004, 12.949], [11.398, 3.428, 8.298], [4.524, 8.187, 4.512], [2.991, 0.708, 2.622], [8.364, 1.477, 3.472]], "S": [[4.745, 9.499, 2.662], [4.0, 12.623, 1.941], [3.051, 10.813, 13.85], [12.659, 11.056, 9.065], [12.563, 4.658, 11.395], [1.384, 1.797, 1.465], [9.208, 14.892, 4.583], [9.78, 12.872, 2.061], [7.405, 11.287, 3.946]], "Te": [[0.97, 3.801, 4.648], [8.807, 7.252, 2.064], [14.519, 11.399, 0.437], [11.998, 7.578, 8.856], [7.697, 6.246, 14.881], [13.305, 10.157, 13.415], [11.678, 13.216, 6.481], [5.373, 2.011, 9.755], [11.058, 14.534, 14.522], [11.301, 14.605, 10.317], [2.029, 14.386, 14.341], [13.199, 1.424, 8.246], [0.452, 11.92, 7.527], [3.616, 11.522, 5.669], [14.634, 5.534, 3.103], [12.684, 5.173, 5.347], [2.892, 0.429, 6.302], [6.941, 11.503, 0.141], [7.504, 8.35, 11.472], [6.238, 1.883, 5.03], [11.042, 9.784, 3.09], [7.456, 13.025, 11.51], [5.48, 7.447, 7.76], [4.626, 6.939, 0.419], [2.086, 6.389, 1.909], [1.03, 2.392, 8.655], [9.511, 1.731, 7.68], [3.699, 4.081, 13.066], [11.021, 1.423, 1.147], [10.352, 12.488, 11.935], [7.433, 13.956, 14.111], [0.231, 10.228, 11.7], [4.977, 13.926, 5.532], [0.56, 6.786, 6.673], [9.118, 10.094, 14.559], [11.44, 8.276, 11.535], [9.452, 10.072, 6.827], [7.235, 3.487, 7.056], [8.908, 5.011, 10.721], [0.795, 6.334, 10.697], [5.305, 5.796, 3.672], [4.932, 1.055, 0.844], [3.864, 9.994, 10.438], [6.936, 14.894, 2.115], [9.581, 6.2, 8.3], [12.598, 7.424, 0.836], [7.695, 2.594, 13.645], [1.256, 9.002, 5.03], [4.168, 1.05, 12.109], [5.586, 6.154, 11.836], [12.768, 14.252, 3.252], [13.767, 14.468, 14.116], [8.356, 5.239, 3.895], [11.304, 7.506, 5.769], [15.154, 15.001, 4.495], [6.485, 9.848, 9.4], [3.497, 3.975, 9.203], [0.16, 12.911, 10.999], [4.456, 4.94, 6.408], [2.037, 14.274, 8.519], [14.725, 4.713, 8.825], [14.278, 4.016, 14.865], [10.827, 3.684, 3.864], [10.272, 3.253, 14.437], [14.474, 10.89, 5.171], [0.331, 8.487, 8.957], [1.284, 8.778, 0.725], [13.951, 0.936, 11.875], [0.523, 2.843, 12.857], [4.28, 13.51, 11.268]]}}, "run_times": ["melt and quench on a learned NEP in LAMMPS, and an anneal on PET-MAD-S 1.6, 6 runs (97 to 103 atoms): 1,040 to 1,162 s each on 4 vCPUs (AMD EPYC).", "r²SCAN+rVV10 relaxation in VASP, 6 runs (97 to 103 atoms): 945 to 4,012 s each on 16 vCPUs (AMD EPYC, Intel Xeon).", "r²SCAN response to a field in VASP, with no result, 3 runs: 113 to 145 s each on 16 vCPUs (AMD EPYC, Intel Xeon).", "r²SCAN+rVV10 elastic constants in VASP, 5 runs (97 to 103 atoms): 918 to 2,038 s each on 16 vCPUs (AMD EPYC, Intel Xeon).", "HSE06 levels in VASP, 4 runs (97 to 103 atoms): 158 to 387 s each on 16 vCPUs (AMD EPYC, Intel Xeon).", "r²SCAN optical spectrum in VASP, 4 runs (97 to 103 atoms): 842 to 956 s each on 16 vCPUs (AMD EPYC, Intel Xeon).", "r²SCAN response to a field in VASP (103 atoms): 4,640 s on 16 vCPUs (AMD EPYC).", "r²SCAN+rVV10 force constants in VASP (103 atoms): 664 s on 16 vCPUs (AMD EPYC).", "r²SCAN+rVV10 elastic constants in VASP, with no result: 1,487 s on 16 vCPUs (AMD EPYC)."]}